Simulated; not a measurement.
{"formula": "FeCo2AlC", "space_group": "P4/mmm", "property": "magnetic moments under pressure", "method": {"name": "r²SCAN, from cells of slightly less and more volume with the shape and atoms relaxed, at 0 K", "program": "dft", "known_error": "In our tests of r²SCAN on three strongly magnetic metals, the net moment's fall with pressure was within 12% of the measured one in two of them, but three times too small in YFe₂, and in 29 crystals whose d ln m/d ln V was 1 or more, another meta-GGA found no magnetic order in half, and typically differed by a factor of two in the rest."}, "notes": ["The remaining notes are on the crystal's structure and ground state.", "r²SCAN puts the magnetic metals Cr, Fe and Co too low in energy beside many of their compounds, so one that has been made can seem unstable, most of all where that element is among its competing phases.", "r²SCAN can give a metal moments that are too large, or that the real one lacks, and can choose the wrong order."], "caution": "Some of these results are doubtful; see the notes after them.", "structure": {"cell": {"a": 3.708, "c": 3.765}, "sites": [["Fe", "1a", 0, 0, 0], ["Co", "2e", 0, 0.5, 0.5], ["Al", "1c", 0.5, 0.5, 0], ["C", "1b", 0, 0, 0.5]], "relaxed_in": "r²SCAN", "starting_structure": "a calculated one from the Alexandria database"}, "values": {"log_moment_slope_with_log_volume": 2.72, "hydrostatic_bulk_modulus_GPa": 202}, "ground_state": {"method": "r²SCAN", "program": "dft", "energy_above_hull_meV_per_atom": 256, "magnetic_order": "antiferromagnetic"}, "notes_on_the_results": {"notes": ["With 2% less and more volume (steps of 0.02 in ln V), and the shape and atoms relaxed, in the same magnetic order, the pressure changes by +4.23 and −3.86 GPa, which is a bulk modulus of 202 GPa. Each 1% of volume changes a by 0.31% and c by 0.38%.", "The integral of the spin density's size, which is 0.68 μB per atom, changes by −5.39% when squeezed and by +5.48% when stretched, so d ln m/d ln V is 2.72.", "Its elastic constants didn't settle whether the structure is mechanically stable, and these results are for it with its symmetry kept.", "The remaining notes are on the crystal's structure and ground state.", "In its magnetic order, a distortion strains the crystal by up to 0.7% and shifts atoms by up to 0.02 Å, which is averaged out in the structure that is given."]}, "run_times": {"this_property": ["r²SCAN relaxation in a fixed cell, 6 runs (10 atoms, 840 k-points, spin-polarised): from 12 s (3 steps) to 63 s (4 steps) on 16 vCPUs, summing to 3.1 min."]}}